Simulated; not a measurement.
{"material": "amorphous HfSiO₄", "defect": "S in place of Hf", "method": "These results are calculated by density functional theory, in the hybrid HSE06 unless a key names another functional. The film is modelled by 6 periodic cells, with no surface, which were chosen from 8 for a low energy, a wide gap and few dangling bonds. First the learned potential PET-MAD-S 1.6 quenched them from the melt at about 70 K/ps, with springs to keep hot anions from pairing. r²SCAN then aged each by keeping whichever of over 100 local disturbances lowered it, and r²SCAN+rVV10 relaxed it to zero stress. Plain r²SCAN then relaxed its atoms once more. Each site is a random Hf atom of a cell. The film only relaxes about the defect, and isn't melted or annealed with it, so an impurity that was there during growth may be bonded otherwise. Our plane-wave PAW DFT code relaxed each charge at fixed volume and spin, first in r²SCAN (500 eV) from distorted starts and from the neighbouring charges' structures, and then in HSE06 (450 eV) from the best of those, at Γ. Spin–orbit coupling and zero-point motion are left out. Charged cells have Kumagai and Oba's correction, and vertical levels that of Gake et al., both in our own code, with the film's dielectric constants from perturbation theory in r²SCAN, at Γ in one to three of its cells.", "known_error": "In our tests, mostly on vacancies, H and main-group guests in oxides and nitrides, a site's thermodynamic level in HSE06 moved by 0.05 eV in VASP at the same structures (root mean square), by 0.2 in a cell four times as large, and by 0.2 with 60% more starts, which moved a mean of six sites by 0.1. Most hardly moved, and a few by 1 eV or more. Those starts moved HSE06's vertical levels by 0.4 eV, and formation energies in both HSE06 and r²SCAN by 0.2, apart from two sites in Si₃N₄. Where we compared them, HSE06's gaps of such cells lay from about 1.5 eV under measured ones (SiO₂ and AlN) to about 1 over (Nb₂O₅), so whether a level near an edge is in a real film's gap isn't settled.", "check_against_measurements": "In HSE06, eleven vertical levels in amorphous oxides were 0.9 eV from measured absorption, photoemission and detrapping energies (root mean square), which misses our bar of 0.6, though an absorption also has the attraction that these leave out. The error in a change was 1.2 eV, against 2.1 for predicting none. HSE06's thermodynamic levels in two silicate glasses failed against redox potentials in melts: under 80% of pairs were in order, and changes were worse than predicting none. A melt compensates each charge and these cells don't, and the errors follow the defect's charge, by about 1 eV for each unit.", "definitions": "A level is the Fermi level at which two relaxed charges are equal in energy, whatever barrier lies between them. A vertical level keeps the atoms of its first charge, and has no attraction between electron and hole. Each method's edges are its own highest filled and lowest empty levels of the same cell with nothing added. They can be tail states, and they and the film's own traps can lie on the miscoordinated atoms that a fast quench leaves. U is the level at which a charge gains an electron less that at which it loses one. It is given only at sites where every carrier is on or beside the defect, and the spin on the S changes in both steps with no bond between anions made or broken, so its mean needn't be the difference of the mean levels. A carrier counts as spread if under about half of it lies in a sphere of 15 atoms' volume. So small a cell can't hold a shallow, hydrogen-like state. A state with no unpaired electron is spin-restricted. Each method has its own state of each charge, which is the lowest that it found, except that one with a spread carrier has to be 0.7 eV lower to count, and one with a carrier trapped elsewhere 0.5 eV. Charges that weren't tried can be lower, as the film itself can trap further carriers. A bond is any contact within 0.45 Å of the covalent radii's sum that no third atom bridges at over 80°. Formation energies have the Fermi level at the method's own valence edge, and exchange atoms with orthorhombic S₈ and hcp Hf. They leave out what the glass itself gained, where undoing the defect shows a gain. If the S held all the change, its formal valence would be the charge plus 4. An atom's spin or share is that in its Voronoi cell.", "charges_tried": ["+2", "+1", "0", "−1"], "site": "4 of 6", "place_angstrom": [6.39, 11.01, 0.47], "bonds_of_the_Hf_that_was_there_in_r2scan": "O at 1.94, O at 2.08, O at 2.09, O at 2.13, O at 2.16, O at 2.35 Å", "the_host_cells_atoms_by_number_of_bonds_in_r2scan": {"Hf": {"5": 4, "6": 9, "7": 5}, "O": {"2": 37, "3": 33, "4": 2}, "Si": {"4": 18}}, "structure_before_relaxing_made_from_the_r2scan_host": {"lattice_angstrom": [[11.671, 0.136, -0.065], [0.136, 11.793, 0.113], [-0.066, 0.114, 11.023]], "positions_angstrom": {"Hf1": [11.41, 11.2, 8.56], "Hf2": [4.65, 9.94, 5.41], "Hf3": [6.62, 8.73, 2.95], "Hf4": [5.67, 0.86, 3.98], "Hf5": [9.27, 8.8, 1.05], "Hf6": [10.23, 3.2, 1.16], "Hf7": [3.83, 8.27, 1.97], "Hf8": [5.29, 6.45, 5.55], "Hf9": [5.61, 5.52, 9.22], "Hf10": [6.31, 8.98, 8.08], "Hf11": [10.28, 2.3, 8.36], "Hf12": [8.24, 10.66, 5.15], "Hf13": [5.71, 2.35, 0.66], "Hf14": [7.97, 11.83, 8.65], "Hf15": [9.15, 7.39, 5.7], "Hf16": [7.79, 4.68, 6.71], "Hf17": [9.25, 2.15, 4.93], "O18": [7.54, 10.64, 6.95], "O19": [0.67, 1.09, 8.43], "O20": [11.48, 3.58, 7.49], "O21": [1.17, 6.86, 9.68], "O22": [1.81, 2.32, 6.34], "O23": [0.93, 4.69, 5.54], "O24": [10.71, 7.82, 8.32], "O25": [3.38, 10.98, 4.02], "O26": [9.76, 3.53, 10.1], "O27": [8.96, 8.13, 10.3], "O28": [9.8, 1.26, 1.34], "O29": [9.29, 5.88, 3.7], "O30": [0.27, 10.84, 6.74], "O31": [4.72, 10.29, 7.57], "O32": [9.98, 5.2, 1.3], "O33": [6.14, 0.87, 2.03], "O34": [3.28, 0.73, 7.89], "O35": [2.2, 9.01, 2.75], "O36": [5.1, 0.8, 10.74], "O37": [0.75, 9.47, 9.25], "O38": [7.55, 3.04, 0.27], "O39": [1.28, 7.79, 7.23], "O40": [2.63, 3.85, 2.88], "O41": [7.49, 4.55, 8.91], "O42": [5.82, 8.44, 6.19], "O43": [0.48, 3.04, 1.47], "O44": [7.77, 3.82, 4.8], "O45": [8.24, 8.19, 7.69], "O46": [6.71, 10.28, 9.63], "O47": [8.19, 11.91, 10.83], "O48": [2.85, 3.02, 0.34], "O49": [10.01, 11.86, 4.85], "O50": [3.21, 7.4, 0.32], "O51": [4.95, 3.49, 9.88], "O52": [6.02, 0.78, 8.04], "O53": [11.15, 2.63, 5.03], "O54": [9.58, 10.19, 8.83], "O55": [1.72, 5.28, 0.78], "O56": [2.62, 9.2, 5.48], "O57": [9.0, 2.96, 6.75], "O58": [11.02, 7.04, 5.2], "O59": [4.76, 8.36, 3.94], "O60": [8.16, 2.05, 8.95], "O61": [5.77, 5.23, 7.15], "O62": [3.35, 5.34, 9.81], "O63": [4.64, 2.51, 4.15], "O64": [10.49, 0.72, 9.95], "O65": [5.55, 7.44, 8.97], "O66": [5.17, 9.63, 1.46], "O67": [9.67, 0.57, 7.51], "O68": [6.45, 5.68, 0.0], "O69": [5.45, 6.95, 2.13], "O70": [7.2, 4.95, 2.42], "O71": [1.85, 6.92, 4.72], "O72": [10.32, 10.45, 0.78], "O73": [4.59, 5.15, 4.21], "O74": [0.56, 10.4, 4.23], "O75": [7.75, 9.99, 1.79], "O76": [9.26, 3.27, 3.03], "O77": [0.17, 5.55, 3.18], "O78": [9.28, 5.81, 6.89], "O79": [6.27, 10.54, 4.17], "O80": [7.31, 6.32, 5.37], "O81": [7.77, 7.42, 1.72], "O82": [2.49, 3.04, 8.75], "O83": [10.49, 7.73, 2.14], "O84": [10.0, 9.55, 5.61], "O85": [8.04, 8.71, 4.37], "O86": [7.51, 0.94, 4.7], "O87": [4.97, 3.69, 1.9], "O88": [4.8, 0.22, 5.76], "O89": [3.67, 6.99, 6.59], "Si90": [9.37, 8.56, 8.81], "Si91": [6.72, 6.18, 1.47], "Si92": [3.33, 3.66, 9.94], "Si93": [0.61, 7.98, 8.66], "Si94": [10.43, 6.18, 2.49], "Si95": [9.82, 11.92, 0.34], "Si96": [11.12, 10.73, 5.34], "Si97": [4.7, 0.16, 7.4], "Si98": [4.22, 3.85, 3.33], "Si99": [2.11, 9.98, 4.02], "Si100": [0.49, 3.26, 6.1], "Si101": [2.05, 1.76, 7.84], "Si102": [0.53, 5.99, 4.7], "Si103": [2.3, 6.34, 10.68], "Si104": [8.12, 3.38, 9.85], "Si105": [1.89, 3.8, 1.45], "Si106": [8.33, 4.56, 3.47], "Si107": [2.34, 7.66, 6.06], "S108": [6.39, 11.01, 0.47]}}, "gap_in_hse06_ev": 5.93, "gap_in_r2scan_ev": 4.77, "levels": [{"charges": "+2/+1", "above_valence_edge_in_hse06_ev": 4.14, "below_conduction_edge_in_hse06_ev": 1.8, "above_valence_edge_in_r2scan_ev": 3.03}, {"charges": "+1/0", "above_valence_edge_in_hse06_ev": 1.26, "below_conduction_edge_in_hse06_ev": 4.68, "above_valence_edge_in_r2scan_ev": 0.62}, {"charges": "0/−1", "above_valence_edge_in_hse06_ev": 3.95, "below_conduction_edge_in_hse06_ev": 1.98, "above_valence_edge_in_r2scan_ev": 3.02}, {"charges": "+2/0", "above_valence_edge_in_hse06_ev": 2.7, "below_conduction_edge_in_hse06_ev": 3.24, "above_valence_edge_in_r2scan_ev": 1.82}], "vertical_levels": [{"from_charge": "+1", "to_charge": "+2", "above_valence_edge_in_hse06_ev": -0.23, "below_conduction_edge_in_hse06_ev": 6.17, "notes_on_hse06": ["Here it lies within the valence band."]}, {"from_charge": "+1", "to_charge": "0", "above_valence_edge_in_hse06_ev": 3.68, "below_conduction_edge_in_hse06_ev": 2.26}, {"from_charge": "−1", "to_charge": "0", "above_valence_edge_in_hse06_ev": 0.42, "below_conduction_edge_in_hse06_ev": 5.52}], "u_by_charge_in_hse06_ev": {"+1": -2.88, "0": 2.7}, "states_in_hse06": [{"charge": "+2", "unpaired_electrons": 0, "lowest_of_the_charges_tried_at_fermi_levels": "below 2.70 eV", "formation_energy_in_r2scan_ev": 4.94, "correction_included_in_hse06_ev": -0.09, "bonds_of_the_added_S": "O at 1.45, O at 1.47, O at 1.50, O at 1.50 Å", "unpaired_electrons_tried_in_either_method": [0], "starts": {"HSE06": 1, "r²SCAN": 15}, "largest_force_ev_per_angstrom": 0.038, "relaxed_positions_of_atoms_that_moved_over_0.15_angstrom": {"Hf1": [11.53, 11.08, 8.68], "Hf2": [4.53, 10.09, 5.32], "Hf3": [6.66, 8.68, 3.14], "Hf4": [5.69, 1.06, 4.0], "Hf5": [9.33, 8.88, 1.29], "Hf6": [10.28, 3.3, 1.34], "Hf7": [3.76, 8.51, 1.71], "Hf8": [5.51, 6.3, 5.5], "Hf10": [6.26, 8.98, 7.89], "Hf11": [10.59, 2.24, 8.73], "Hf12": [8.24, 10.71, 4.95], "Hf13": [5.48, 2.29, 0.61], "Hf14": [8.19, 11.97, 8.46], "Hf16": [7.79, 4.2, 6.93], "Hf17": [9.47, 1.91, 4.47], "O19": [0.83, 0.95, 8.49], "O20": [11.3, 3.33, 7.31], "O21": [1.02, 6.68, 9.71], "O22": [1.82, 2.17, 6.36], "O23": [0.98, 4.53, 5.6], "O25": [3.03, 11.0, 4.27], "O26": [9.72, 3.47, 10.34], "O27": [9.14, 8.32, 10.43], "O28": [9.66, 1.39, 1.44], "O29": [9.24, 6.05, 3.74], "O30": [0.14, 10.5, 6.86], "O31": [4.81, 10.45, 7.49], "O33": [5.4, 1.05, 2.12], "O34": [3.49, 0.91, 8.0], "O36": [5.35, 0.27, 10.72], "O37": [0.8, 9.31, 9.3], "O38": [7.32, 2.81, 0.1], "O39": [1.48, 7.59, 7.32], "O40": [2.77, 3.77, 2.86], "O41": [7.48, 4.65, 9.06], "O42": [5.52, 8.41, 6.15], "O43": [0.53, 2.91, 1.55], "O44": [7.25, 4.76, 4.92], "O46": [6.37, 10.11, 9.8], "O47": [8.46, 12.16, 10.43], "O48": [2.96, 2.89, 0.33], "O49": [10.1, 11.68, 4.95], "O50": [3.02, 7.29, 0.38], "O51": [4.86, 3.39, 9.75], "O52": [6.17, 0.9, 7.95], "O53": [11.32, 2.51, 4.76], "O55": [1.67, 5.06, 0.74], "O56": [2.7, 8.95, 5.45], "O57": [8.67, 2.71, 5.96], "O58": [11.03, 6.82, 5.41], "O59": [4.66, 8.91, 3.53], "O60": [8.39, 2.48, 8.54], "O61": [5.94, 5.14, 7.11], "O63": [4.97, 2.85, 4.23], "O64": [10.86, 0.74, 10.22], "O65": [5.49, 7.43, 8.77], "O66": [4.5, 9.84, 0.28], "O67": [9.91, 0.7, 7.71], "O68": [6.33, 5.83, -0.07], "O69": [5.42, 7.29, 1.94], "O70": [7.17, 5.21, 2.33], "O72": [10.15, 10.62, 0.98], "O73": [4.64, 5.42, 3.96], "O74": [0.43, 9.95, 4.34], "O75": [6.68, 10.21, 1.16], "O76": [8.99, 3.48, 3.16], "O77": [0.08, 5.41, 3.28], "O78": [8.95, 5.68, 6.83], "O80": [7.27, 7.5, 4.68], "O81": [7.74, 7.61, 1.63], "O82": [2.29, 3.08, 8.78], "O84": [9.8, 9.32, 5.55], "O85": [8.45, 9.63, 3.17], "O86": [7.66, 0.86, 4.25], "O87": [5.08, 3.78, 1.78], "O88": [4.75, 0.39, 5.7], "O89": [3.76, 6.59, 6.39], "Si91": [6.66, 6.39, 1.36], "Si96": [11.05, 10.41, 5.43], "Si97": [4.83, 0.3, 7.34], "Si98": [4.37, 3.99, 3.24], "Si99": [2.01, 9.77, 4.09], "Si100": [0.5, 3.05, 6.0], "Si102": [0.53, 5.82, 4.79], "Si103": [2.18, 6.23, 10.7], "Si105": [1.96, 3.65, 1.47], "Si106": [8.12, 4.85, 3.56], "Si107": [2.45, 7.42, 6.05], "S108": [5.81, 10.53, 0.03]}}, {"charge": "+1", "unpaired_electrons": 1, "carriers": "on or beside the defect", "formation_energy_in_r2scan_ev": 7.97, "correction_included_in_hse06_ev": -0.16, "bonds_of_the_added_S": "O at 1.46, O at 1.47, O at 1.53 Å", "atoms_with_most_spin": [{"atom": "S108", "spin": 0.4}, {"atom": "O46", "spin": 0.16, "from_the_added_atom_angstrom": 2.4, "bonds": "Hf at 1.99, Hf at 2.02 Å"}, {"atom": "O66", "spin": 0.15, "from_the_added_atom_angstrom": 1.5, "bonds": "S at 1.53, Hf at 2.07 Å"}, {"atom": "O75", "spin": 0.13, "from_the_added_atom_angstrom": 1.5, "bonds": "S at 1.47, Hf at 2.49 Å"}], "unpaired_electrons_tried_in_either_method": [1], "starts": {"HSE06": 1, "r²SCAN": 31}, "largest_force_ev_per_angstrom": 0.025, "relaxed_positions_of_atoms_that_moved_over_0.15_angstrom": {"Hf1": [11.49, 11.11, 8.68], "Hf2": [4.52, 10.11, 5.31], "Hf3": [6.62, 8.72, 3.11], "Hf4": [5.67, 1.09, 3.95], "Hf5": [9.29, 8.9, 1.22], "Hf6": [10.29, 3.37, 1.32], "Hf7": [3.66, 8.51, 1.79], "Hf8": [5.52, 6.37, 5.49], "Hf9": [5.55, 5.66, 9.13], "Hf10": [6.35, 9.07, 7.85], "Hf11": [10.46, 2.21, 8.72], "Hf12": [8.23, 10.77, 4.85], "Hf13": [5.45, 2.44, 0.59], "Hf16": [7.82, 4.25, 6.92], "Hf17": [9.44, 1.97, 4.41], "O18": [7.58, 10.66, 6.72], "O19": [0.79, 0.96, 8.44], "O20": [11.21, 3.31, 7.31], "O21": [0.98, 6.72, 9.76], "O23": [0.84, 4.6, 5.66], "O25": [3.0, 10.98, 4.22], "O26": [9.7, 3.52, 10.35], "O27": [9.15, 8.24, 10.38], "O28": [9.71, 1.44, 1.5], "O29": [9.26, 6.11, 3.72], "O30": [0.11, 10.54, 6.86], "O31": [4.79, 10.48, 7.46], "O33": [5.37, 1.16, 2.07], "O34": [3.45, 0.94, 7.95], "O35": [2.05, 8.9, 2.78], "O36": [5.19, 0.39, 10.7], "O37": [0.78, 9.33, 9.3], "O38": [7.29, 2.95, 0.07], "O39": [1.51, 7.58, 7.38], "O40": [2.77, 3.79, 2.89], "O41": [7.48, 4.84, 9.07], "O42": [5.5, 8.45, 6.07], "O44": [7.25, 4.84, 4.89], "O46": [6.94, 10.26, 9.34], "O47": [8.5, 12.41, 10.42], "O49": [10.09, 11.76, 4.93], "O50": [3.06, 7.39, 0.3], "O51": [4.84, 3.45, 9.71], "O52": [6.14, 0.94, 7.9], "O53": [11.29, 2.57, 4.72], "O56": [2.68, 8.97, 5.51], "O57": [8.62, 2.75, 5.88], "O58": [11.05, 6.98, 5.37], "O59": [4.62, 8.9, 3.56], "O60": [8.38, 2.71, 8.47], "O61": [5.97, 5.21, 7.09], "O63": [4.97, 2.89, 4.23], "O64": [10.9, 0.79, 10.25], "O65": [5.56, 7.53, 8.78], "O66": [4.13, 10.17, 0.65], "O67": [9.79, 0.65, 7.79], "O68": [6.21, 5.85, -0.06], "O69": [5.37, 7.32, 1.95], "O70": [7.19, 5.3, 2.3], "O71": [1.85, 6.77, 4.79], "O72": [10.05, 10.66, 0.91], "O73": [4.6, 5.48, 3.98], "O74": [0.4, 10.01, 4.35], "O75": [6.47, 10.28, 1.18], "O76": [8.98, 3.56, 3.11], "O78": [9.03, 5.68, 6.76], "O80": [7.29, 7.56, 4.64], "O81": [7.66, 7.69, 1.54], "O82": [2.25, 3.1, 8.78], "O84": [9.77, 9.39, 5.49], "O85": [8.4, 9.67, 3.07], "O86": [7.65, 0.91, 4.13], "O87": [5.06, 3.9, 1.8], "O88": [4.72, 0.43, 5.65], "O89": [3.79, 6.62, 6.47], "Si91": [6.6, 6.44, 1.33], "Si95": [9.84, 12.15, 0.38], "Si96": [11.01, 10.47, 5.43], "Si97": [4.79, 0.33, 7.3], "Si98": [4.36, 4.05, 3.27], "Si99": [1.97, 9.75, 4.14], "Si100": [0.42, 3.1, 6.01], "Si104": [8.1, 3.55, 9.85], "Si106": [8.12, 4.92, 3.54], "Si107": [2.48, 7.43, 6.12], "S108": [5.49, 10.65, 0.15]}}, {"charge": "0", "unpaired_electrons": 0, "carriers": "on or beside the defect", "lowest_of_the_charges_tried_at_fermi_levels": "above 2.70 eV and below 3.95 eV", "formation_energy_in_r2scan_ev": 8.59, "bonds_of_the_added_S": "O at 1.52, O at 1.53, O at 1.57 Å", "unpaired_electrons_tried_in_either_method": [0, 2], "starts": {"HSE06": 1, "r²SCAN": 47}, "largest_force_ev_per_angstrom": 0.016, "relaxed_positions_of_atoms_that_moved_over_0.15_angstrom": {"Hf1": [11.51, 11.19, 8.4], "Hf2": [4.53, 10.18, 5.15], "Hf4": [5.77, 1.19, 4.0], "Hf5": [9.32, 8.99, 1.17], "Hf7": [3.9, 8.58, 1.61], "Hf8": [5.12, 6.31, 5.98], "Hf10": [6.26, 8.99, 7.71], "Hf11": [10.43, 2.35, 8.3], "Hf12": [8.24, 10.69, 4.91], "Hf13": [6.02, 3.29, 1.08], "Hf14": [8.15, 11.91, 8.48], "Hf15": [9.02, 7.38, 5.79], "O19": [0.75, 1.08, 8.28], "O20": [11.65, 3.66, 7.53], "O21": [1.36, 6.86, 9.57], "O22": [2.01, 2.49, 6.41], "O24": [10.69, 7.77, 8.61], "O25": [3.08, 11.12, 4.06], "O26": [9.94, 3.58, 9.98], "O27": [8.78, 8.47, 10.35], "O28": [9.71, 1.26, 1.06], "O29": [9.15, 5.92, 3.64], "O30": [0.26, 10.78, 6.57], "O31": [4.74, 10.37, 7.33], "O33": [6.03, 1.66, 2.08], "O35": [2.25, 9.11, 2.51], "O36": [3.78, -1.74, 10.85], "O38": [7.92, 3.26, 0.33], "O39": [1.06, 7.91, 7.13], "O40": [2.46, 3.93, 3.02], "O42": [5.43, 8.41, 6.0], "O46": [6.0, 9.8, 9.67], "O47": [8.31, 11.63, 10.46], "O48": [2.83, 2.96, 0.55], "O50": [3.28, 7.19, 0.38], "O51": [5.03, 3.35, 10.23], "O53": [11.29, 2.57, 5.13], "O54": [9.67, 10.22, 8.59], "O55": [1.61, 5.19, 0.71], "O56": [2.62, 9.14, 5.33], "O58": [10.86, 6.97, 5.22], "O59": [4.71, 9.01, 3.46], "O61": [5.63, 4.8, 7.28], "O62": [3.42, 5.19, 9.9], "O63": [4.67, 2.81, 4.19], "O64": [10.58, 0.71, 9.76], "O65": [5.7, 7.19, 8.45], "O66": [5.93, 9.55, 1.07], "O67": [9.72, 0.68, 7.32], "O68": [6.32, 5.63, 0.11], "O69": [5.45, 7.14, 2.18], "O71": [1.67, 6.99, 4.67], "O72": [10.46, 10.49, 0.66], "O73": [4.33, 5.38, 4.45], "O74": [0.45, 10.18, 4.06], "O75": [8.33, 10.01, 2.62], "O79": [6.25, 10.83, 4.08], "O80": [7.15, 6.26, 5.65], "O82": [2.61, 2.89, 8.95], "O84": [9.91, 9.52, 5.44], "O85": [7.7, 8.63, 4.69], "O87": [4.71, 4.34, 2.03], "O88": [4.78, 0.44, 5.67], "O89": [3.38, 6.91, 6.73], "Si92": [3.4, 3.52, 10.17], "Si95": [9.83, 11.86, 0.1], "Si96": [11.08, 10.64, 5.19], "Si98": [4.03, 4.12, 3.49], "Si99": [2.02, 9.92, 3.89], "Si104": [8.3, 3.45, 9.82], "Si107": [2.2, 7.69, 6.03], "S108": [5.44, 10.4, -0.16]}}, {"charge": "−1", "unpaired_electrons": 1, "carriers": "on or beside the defect", "lowest_of_the_charges_tried_at_fermi_levels": "above 3.95 eV", "formation_energy_in_r2scan_ev": 11.6, "correction_included_in_hse06_ev": 0.32, "bonds_of_the_added_S": "O at 1.53, O at 1.54 Å", "atoms_with_most_spin": [{"atom": "S108", "spin": 0.62}, {"atom": "O36", "spin": 0.19, "from_the_added_atom_angstrom": 1.5, "bonds": "S at 1.53, Hf at 2.17 Å"}, {"atom": "O66", "spin": 0.13, "from_the_added_atom_angstrom": 1.5, "bonds": "S at 1.54, Hf at 2.31, Hf at 2.36 Å"}], "unpaired_electrons_tried_in_either_method": [1], "starts": {"HSE06": 1, "r²SCAN": 33}, "largest_force_ev_per_angstrom": 0.03, "relaxed_positions_of_atoms_that_moved_over_0.15_angstrom": {"Hf2": [4.52, 10.15, 5.19], "Hf4": [5.72, 1.15, 3.94], "Hf5": [9.29, 9.05, 1.12], "Hf7": [3.76, 8.52, 1.74], "Hf8": [5.14, 6.35, 5.98], "Hf10": [6.43, 9.05, 7.68], "Hf12": [8.24, 10.69, 4.82], "Hf13": [6.0, 3.3, 1.06], "O18": [7.54, 10.61, 6.66], "O19": [0.76, 1.04, 8.29], "O21": [1.36, 6.78, 9.57], "O22": [1.95, 2.48, 6.42], "O24": [10.7, 7.67, 8.64], "O25": [3.05, 11.06, 4.06], "O26": [9.92, 3.57, 10.01], "O27": [8.84, 8.32, 10.38], "O29": [9.15, 5.96, 3.67], "O30": [0.23, 10.72, 6.66], "O31": [4.78, 10.37, 7.35], "O33": [5.91, 1.64, 2.02], "O36": [3.39, -1.29, 11.56], "O38": [7.92, 3.26, 0.37], "O39": [1.07, 7.87, 7.17], "O40": [2.48, 3.92, 3.05], "O42": [5.4, 8.41, 5.91], "O46": [6.87, 10.13, 9.19], "O47": [8.44, 11.66, 10.66], "O48": [2.83, 3.0, 0.53], "O50": [3.35, 7.33, 0.22], "O51": [5.03, 3.32, 10.24], "O54": [9.71, 10.13, 8.7], "O59": [4.65, 8.99, 3.47], "O61": [5.64, 4.84, 7.29], "O62": [3.47, 5.2, 9.88], "O63": [4.69, 2.82, 4.2], "O64": [10.73, 0.72, 9.92], "O65": [5.78, 7.25, 8.5], "O66": [5.75, 9.52, 0.97], "O68": [6.3, 5.6, 0.13], "O69": [5.39, 7.12, 2.18], "O72": [10.57, 10.5, 0.8], "O73": [4.34, 5.4, 4.46], "O74": [0.42, 10.22, 4.14], "O75": [8.22, 10.04, 2.54], "O79": [6.19, 10.81, 4.03], "O80": [7.16, 6.26, 5.67], "O82": [2.61, 2.89, 8.95], "O84": [9.89, 9.52, 5.4], "O85": [7.71, 8.59, 4.61], "O86": [7.58, 1.05, 4.56], "O87": [4.71, 4.36, 2.05], "O88": [4.76, 0.43, 5.65], "O89": [3.41, 6.89, 6.82], "Si91": [6.63, 6.31, 1.53], "Si92": [3.41, 3.52, 10.15], "Si95": [9.97, 11.9, 0.25], "Si98": [4.05, 4.13, 3.51], "Si99": [1.97, 9.87, 3.98], "Si104": [8.28, 3.41, 9.85], "S108": [5.04, 10.69, 0.27]}}]}